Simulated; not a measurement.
{"formula": "Ag2BeGeS4", "space_group": "I-4", "property": "point defect", "of": {"defect": "S vacancy"}, "method": {"name": "r²SCAN supercell at one k-point, searched from several starting structures in PBEsol, corrected for its size, and set against HSE06's band edges", "program": "VASP 6.6.1, with our DFT code for the band edges and the permittivity, and pydefect 0.10.1 for the correction", "known_error": "Seven anion vacancies' levels were 0.6 eV from measured ones on average; formation energies were 0.5 eV off for Schottky and Frenkel pairs, nearly all in halides, and a like calculation of neutral oxygen vacancies was 0.8 eV off."}, "notes": ["Charges from +2 to 0 were calculated, in a supercell of 48 atoms whose images lie 10.2 Å apart. There, at one mean-value k-point, away from Γ, VASP relaxed seven defect structures with PBEsol, and then, with r²SCAN, the best at each charge that the defect held. A relaxation stops, often at its first step in the second functional, once it is predicted to gain under 4 meV more in the first or 8 meV in the second, and that gain is counted. One that runs out of steps may have up to 50 meV left. The size correction (after Kumagai and Oba) uses a static permittivity of 8.9 to 9.1 by axis.", "The remaining notes are on the crystal's structure and ground state.", "r²SCAN puts Cu's and Ag's filled d levels too high, so such a compound's gap is typically 0.6 to 1.1 eV too narrow, and can close."], "caution": "Some of these results are doubtful; see the notes after them.", "structure": {"cell": {"a": 5.67, "c": 9.837}, "sites": [["Ag", "2a", 0, 0, 0], ["Ag", "2c", 0, 0.5, 0.25], ["Be", "2b", 0, 0, 0.5], ["Ge", "2d", 0, 0.5, 0.75], ["S", "8g", 0.194, 0.2426, 0.6193]], "relaxed_in": "r²SCAN", "starting_structure": "a calculated one, made by putting other elements into a structure from the Materials Project or the Crystallography Open Database and relaxing it with the learned potential PET-OMat"}, "values": {"host_band_gap_eV": 2.66, "stable_charges": null, "transition_levels": [{"charges": "+2/0", "above_valence_band_eV": 0.46, "below_conduction_band_eV": 2.2}], "formation_energy_with_fermi_level_at_valence_band_top_eV": {"+2": 0.41, "+1": 1.31, "0": 1.33}, "formation_energy_with_fermi_level_in_mid_gap_eV": 1.33, "growth_for_these_energies": {"favours_the_defect": "most", "chemical_potentials_from_elements_at_0_K_eV": {"S": -0.61}, "in_equilibrium_with": ["elemental Ag", "elemental Ge", "solid BeS from the Materials Project"]}, "opposite_growth": {"chemical_potentials_from_elements_at_0_K_eV": {"S": 0.0}, "in_equilibrium_with": ["elemental S"], "adds_to_formation_energy_eV": 0.61}, "capture_of_a_carrier": {"charge_before": 2, "captures": "electron", "zero_phonon_line_eV": 1.76, "relaxation_energy_eV": 0.67, "mean_phonon_energy_meV": 31, "huang_rhys_factor": 21.5, "classical_barrier_to_nonradiative_capture_eV": 0.44, "emission_peak_if_radiative_eV": 1.09, "emission_width_at_300_K_eV": 0.46}}, "ground_state": {"method": "r²SCAN", "program": "our DFT code", "energy_above_hull_meV_per_atom": 0, "magnetic_order": "none"}, "notes_on_the_results": {"notes": ["Aligned by the mean electrostatic potential, HSE06's valence-band top lies 0.50 eV below r²SCAN's, and its conduction-band bottom 0.20 eV above r²SCAN's, whose gap is 1.96 eV with the supercell's settings. Unless it is said below, a deep level stays put while those edges move, so its depth changes by that edge's shift.", "The level (+2/0) takes more than one electron at once (negative U), and there the charge +1 lies 0.44 eV higher.", "At a charge of +2, its nearest Be (at first 2.12 Å away) moves about 0.7 Å outwards, its nearest Ge (at first 2.23 Å away) moves about 0.85 Å outwards, and its 2 nearest Ag (at first 2.56 Å away) move about 0.55 Å outwards. At a charge of 0, its nearest Be (at first 2.12 Å away) moves about 0.65 Å outwards, its nearest Ge (at first 2.23 Å away) moves about 0.35 Å inwards, and its 2 nearest Ag (at first 2.56 Å away) move by 0.2 to 0.9 Å inwards.", "At a charge of +2 the defect can capture an electron from the conduction-band bottom, which frees 1.76 eV. The atoms then move, by 5.2 amu^½ Å in mass-weighted distance, and give 0.67 eV to phonons, so the emission peaks at 1.09 eV. Of that relaxation, 0.09 eV is the correction for the cell's size, mostly for the ions' polarisation beyond it. The motion and its forces are only those within the cell. By the forces that set off that motion, the phonons' mean energy is 31 meV, and so the Huang–Rhys factor is 21. That makes the band 0.34 eV wide at half its height in the cold, and 0.46 eV at 300 K. The two states' parabolas cross 0.44 eV up, which is the classical barrier to capture without light. Any error in HSE06's gap passes into these energies. This capture is at the level (+2/+1), 0.90 eV above the valence-band top and 1.76 eV below the conduction-band bottom. That isn't among the levels above, since the state at a charge of +1 misses being stable by 0.44 eV where it comes nearest. In that state, with one unpaired electron and 56% of the atoms' spin on one Ge and two S, one Ge atom nearby moves 1.2 Å away from the site, and then has 3 S at 2.26 Å and 1 Ag at 2.62 Å. Stiff modes rule the phonons' mean energy, so the Huang–Rhys factor is a lower bound. In our tests in GaN, this method's emission peaks were 0.15 to 0.9 eV too low.", "No run was made at a negative charge, since the search stops where PBEsol shows no level of the defect's own for more electrons, so such a state isn't ruled out.", "A separate search, for the crystal's doping limits, found this defect lower, with a formation energy at the valence-band top of 3.77 eV at a charge of −1 and 5.65 eV at −2. So which charges are stable isn't settled, nor is any level or energy that this undercuts.", "These numbers aren't settled, and are only for information. The charges that came out stable are +2 and 0.", "The level (+2/0) lies inside r²SCAN's own valence band, and would leave the gap if it moved with that edge to HSE06's. Only the nearest neighbours are listed, so longer bonds may be left out. HSE06 often makes so wide a gap too narrow, by a few tenths of an eV or, in the widest, by over 2 eV, so levels may lie further from one edge or both than is given, and one just inside the true gap may be missed. The edges' error also passes into the formation energies of charged states, and of those with a shallow or localised carrier."]}, "run_times": {"this_property": ["Our DFT code, r²SCAN single point (8 atoms, 4×4×4 k-mesh): 5 s on 4 vCPUs (AMD EPYC).", "Our DFT code, HSE06 single point with band energies (8 atoms, 4×4×4 k-mesh, bands at 2 k-points): 28 s on 16 vCPUs (AMD EPYC).", "Our DFT code, r²SCAN single point with band energies (8 atoms, 5×5×5 k-mesh, bands at 4 k-points): 7 s on 4 vCPUs (AMD EPYC).", "Our DFT code, r²SCAN DFPT Γ-point phonons, permittivity and Born charges with their ground state (8 atoms, 5×5×5 k-mesh, further k-points of its own for the field's response): 27 s on 16 vCPUs (AMD EPYC).", "pydefect, finite-size charge corrections, 8 runs: 2 to 3 s each on 4 vCPUs (AMD EPYC), summing to 23 s.", "Its runs, timed or not, include those on the perfect crystal, and any on an element, but not those behind its hull of competing phases."]}}